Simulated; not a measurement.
{"formula": "Mn4Si7", "space_group": "P-4c2", "property": "electronic permittivity and Born charges", "method": {"name": "HSE06 perturbation theory, with the ions held, on the structure from r²SCAN, in its magnetic order", "program": "dft", "known_error": "In our tests of HSE06 on 15 magnetic insulators, beside four in which it gave no value or didn't finish, the electronic permittivity was typically 6% from the measured one, and no crystal's mean error was much over 10%, except in two compounds of Eu, whose values were 20 and 51% too high."}, "notes": ["The indices and the reflectance, at normal incidence, hold well below the gap and above the vibrations, and the polarisability is by Clausius and Mossotti's relation. A single permittivity is a mean over directions, and the single index and the reflectance follow from the mean electronic permittivity. The principal indices are listed lowest first, and the birefringence is their spread.", "Tensors have x along a and y in the plane of a and b, and a Born tensor is that of the atom at its site's listed position, with a row for each direction of the field. An element's sites are numbered in the structure's order.", "The structure's stability wasn't tested in HSE06.", "The remaining notes are on the crystal's structure and ground state.", "A real form can lie above another if it is made at high pressure or temperature. DFT can also misrank two forms, as r²SCAN puts rutile above anatase, and hcp Co above bcc.", "In an intermetallic compound, boride, carbide or silicide of a transition metal, the gap in r²SCAN can be too wide as well as too narrow.", "r²SCAN can choose the wrong magnetic order, or give one to a crystal that really has none."], "caution": "Some of these results are doubtful; see the notes after them.", "structure": {"cell": {"a": 5.463, "c": 17.193}, "sites": [["Mn", "2a", 0, 0, 0.25], ["Mn", "2c", 0, 0, 0], ["Mn", "4h", 0.5, 0.5, 0.1303], ["Mn", "4i", 0, 0.5, 0.0651], ["Mn", "4i", 0, 0.5, 0.3086], ["Si", "4e", 0.3339, 0.3339, 0.25], ["Si", "8j", 0.1593, 0.3219, 0.6827], ["Si", "8j", 0.1561, 0.1977, 0.3868], ["Si", "8j", 0.2282, 0.3462, 0.9604]], "relaxed_in": "r²SCAN", "starting_structure": "a measured one from the Crystallography Open Database"}, "values": {"electronic_permittivity": 26.6, "refractive_index": 5.16, "principal_refractive_indices": [5.041, 5.041, 5.379], "birefringence": 0.338, "reflectance_below_the_gap": 0.456, "electronic_polarisability_Å3_per_formula_unit": 27.4, "electronic_permittivity_tensor": [[25.4, 0, 0], [0, 25.4, 0], [0, 0, 28.9]], "born_charges_e": [{"site": "Mn1", "mean": -6.58, "tensor": [[-6.35, -0.47, 0], [-0.47, -6.35, 0], [0, 0, -7.03]]}, {"site": "Mn2", "mean": -6.68, "tensor": [[-6.45, 0.97, 0], [-0.97, -6.45, 0], [0, 0, -7.13]]}, {"site": "Mn3", "mean": -6.74, "tensor": [[-6.52, 0.2, 0], [-1.23, -6.5, 0], [0, 0, -7.2]]}, {"site": "Mn4", "mean": -6.69, "tensor": [[-6.46, -1.08, 0], [0.6, -6.58, 0], [0, 0, -7.04]]}, {"site": "Mn5", "mean": -6.67, "tensor": [[-6.43, -0.04, 0], [-1.07, -6.33, 0], [0, 0, -7.24]]}, {"site": "Si1", "mean": 3.92, "tensor": [[3.7, 0.23, -0.33], [0.23, 3.7, 0.33], [-0.72, 0.72, 4.37]]}, {"site": "Si2", "mean": 3.79, "tensor": [[3.59, -0.17, -0.41], [-0.36, 3.7, -0.21], [-0.85, -0.32, 4.08]]}, {"site": "Si3", "mean": 3.7, "tensor": [[3.59, 0.2, 0.41], [0.35, 3.68, -0.07], [0.47, 0.03, 3.82]]}, {"site": "Si4", "mean": 3.91, "tensor": [[3.78, -0.18, 0.1], [-0.14, 3.77, -0.25], [0.16, -0.06, 4.19]]}]}, "ground_state": {"method": "r²SCAN", "program": "dft", "energy_above_hull_meV_per_atom": 18, "magnetic_order": "ferrimagnetic"}, "notes_on_the_results": {"notes": ["Those differ slightly, which adds to the error of any difference between the runs, and can by itself fail a check.", "The field's first k-mesh was too coarse, so HSE06's response is from a finer one.", "Where the gap without exact exchange is narrow or closed, as it is here, HSE06's electronic permittivity can be far off.", "The remaining notes are on the crystal's structure and ground state.", "The crystal lies 18 meV per atom above another structure of this formula, one from our own calculations in space group C2/m."]}, "run_times": {"this_property": ["HSE06 single point (44 atoms, 16 k-points, spin-polarised): 2.6 min on 16 vCPUs (AMD EPYC).", "HSE06 DFPT permittivity and Born charges with their ground state (44 atoms, 16 k-points, spin-polarised): 1.9 h on 32 vCPUs (AMD EPYC).", "PBEsol+U single point, 2 runs (44 atoms, 18 k-points, spin-polarised): 65 to 76 s each on 4 vCPUs (AMD EPYC).", "PBEsol+U search for the lowest filling of the orbitals (44 atoms, 9 k-points, spin-polarised, light settings): 52 s on 4 vCPUs (AMD EPYC).", "PBEsol+U single point (44 atoms, 100 k-points, spin-polarised): 35 s on 16 vCPUs (AMD EPYC).", "PBEsol+U single point with band energies, 3 runs (44 atoms, 100 k-points, spin-polarised): from 60 s (bands at 26 k-points) to 83 s (bands at 43 k-points) on 16 vCPUs (AMD EPYC), summing to 3.4 min.", "HSE06 DFPT permittivity and Born charges with their ground state (44 atoms, 98 k-points, further k-points of its own for the field's response, spin-polarised): 73 min on 32 vCPUs (AMD EPYC).", "Together these used 100 vCPU-hours."]}}